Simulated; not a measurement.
{"material": "amorphous SiO₂/largely crystalline HfO₂ with an oxide layer of 75% Tc and 25% Be", "family": "dipole layers between amorphous silica and largely crystalline hafnia", "design": {"dopant": "Be", "codopant": "Tc", "share": 75}, "added_cations_1e14_per_cm2": {"Be": 1.81, "Tc": 5.44}, "method": "Learned potentials made this structure. NEP89 quenched the two films, and PET-MAD relaxed them, and then, with every mass set to 25 u, melted the middle of the stack at 5000 K, held it at 3200 K for 4.5 ps, cooled it to 1400 K in 9 ps and then to 100 K, and relaxed it. r²SCAN at 500 eV (PAW, Γ point, dipole correction) then relaxed it for up to 12 steps, towards 0.12 eV/Å. Atoms tagged 0 stayed where the potentials put them, and those tagged 2 moved as one body. The undoped stacks' and crystalline oxides' values were calculated beforehand in the DFT code, with the same PAW files. A threshold shift is the vacuum step of a blank, which is the same stack with a layer of HfO₂, less this stack's. In trials with Tc alone, no chain of bonds joined the silica to the hafnia in 8 of 11 cells. The shift of such a cell is that of two separate faces with the oxide between them, and not of a bonded gate stack.", "check_against_measurements": "This method missed its check: for six elements, differences between mean shifts were 0.32 V off, where 0.25 was allowed and predicting no change gives 0.44. That supports a large change's direction, and not its size. The other quantities are unchecked. No measured shift was compared for Be. No measured shift was compared for Tc.", "limits": "There is no silicon channel, gate metal or fixed charge, and the layer was put at the interface by hand. The potentials have no explicit long-range electrostatics. PET-MAD's energies favour large dipoles more than r²SCAN's do, so it probably exaggerates differences between layers. The slab's free faces can set its gap. The melt's height is fixed by an assumed volume for each oxide, which the added thickness mostly repeats.", "note": "This is one small glass. Its step scatters from glass to glass by 0.6 to 1.2 V, depending on the layer, so only the mean of many is a prediction. A state's shares are as the DFT code divides it among the atoms, and another division would give other shares.", "zero_of_the_shifts": "The blank only adds HfO₂ to HfO₂, which should shift nothing, yet its vacuum step lies 0.26 ± 0.05 V from that of the stack with no layer, for an unknown cause. So the zero of these shifts is unsure by about that much, and those from the blank were mostly more negative than the measured ones.", "r2SCAN": {"vacuum_step_hafnia_less_silica_eV": -2.642, "slab_gap_eV": 1.575, "highest_filled_state_shares": {"O": 0.96, "Si": 0.01, "Hf": 0.02, "Be": 0.0, "Tc": 0.01}, "lowest_empty_state_shares": {"O": 0.48, "Si": 0.0, "Hf": 0.02, "Be": 0.01, "Tc": 0.49}, "threshold_shift_V": 1.072, "largest_force_left_eV_per_angstrom": 0.108, "dopants": {"Be": {"effective_coordination_number": 3.37, "oxygen_bond_angstrom": 1.616, "share_of_its_oxygens_on_Si": 0.0, "share_of_its_oxygens_on_Hf": 0.86}, "Tc": {"effective_coordination_number": 3.91, "oxygen_bond_angstrom": 1.713, "share_of_its_oxygens_on_Si": 0.0, "share_of_its_oxygens_on_Hf": 0.5}}, "Si_O_Si_bridges": 48, "oxygens_on_one_Si": 0, "O_O_bonds": 0}, "structure_from_the_learned_potentials": {"cell_angstrom": [10.5, 10.5, 31.0], "elements": "O Si Si O O Si Si O O Si O O O O O O Si Si O O O O O Si O O O O O Si O O Si Si Si O O O O O Si O Si O O Si O Si O O O O O O Si Si Si O Si O Si O O O O O Si Si Si O O O O O O O Hf O O Hf Hf O Hf O Hf O O Hf O O O Hf O O Hf O Hf O O Hf O O O O Hf O O O Hf Hf O O O Hf O Hf O Hf O O O Hf O Hf O Hf O O O Hf O O Hf O O Hf O Hf O O O Hf O O O O O O O Be O Be O O O O O O O O Tc O Tc O Tc O Tc O O O O O Tc O Tc", "tags": "0111011010010010000011001111000001011000110100110100011000110100110110001221211212112121121222211112112222122112222121112112211212111221221121221111111111111111111111111111111", "positions_angstrom": [[3.617, 1.126, 7.268], [0.271, 0.867, 11.405], [7.944, 0.697, 11.759], [7.982, 0.764, 10.125], [2.63, 7.328, 5.442], [7.057, 5.657, 11.512], [3.11, 1.414, 11.343], [6.095, 4.151, 5.679], [7.271, 6.924, 12.548], [1.507, 3.139, 6.064], [9.418, 0.23, 5.896], [2.314, 8.533, 9.877], [2.141, 4.634, 5.826], [0.182, 6.115, 5.888], [6.082, 2.855, 10.033], [10.441, 2.784, 5.732], [6.279, 2.517, 5.869], [1.749, 6.162, 6.218], [7.219, 9.412, 6.747], [8.988, 1.961, 7.818], [3.462, 10.351, 11.604], [9.424, 1.188, 12.264], [2.459, 2.173, 5.168], [8.832, 9.543, 6.848], [6.375, 4.314, 12.14], [4.57, 8.11, 11.102], [8.431, 7.967, 10.476], [2.061, 8.132, 12.351], [9.32, 8.074, 6.452], [2.61, 7.685, 8.537], [4.846, 8.746, 6.209], [6.202, 2.205, 7.468], [6.778, 5.261, 6.669], [8.223, 8.182, 12.104], [9.443, 6.507, 6.824], [0.0, 1.345, 9.869], [6.78, 1.687, 12.278], [1.699, 2.822, 7.659], [9.465, 6.393, 8.455], [7.808, 2.2, 5.417], [0.513, 8.203, 11.801], [6.042, 6.151, 10.349], [3.26, 8.761, 5.985], [0.281, 7.006, 10.683], [5.09, 1.649, 5.152], [9.194, 1.832, 6.194], [2.939, 1.616, 9.749], [3.118, 8.807, 11.281], [9.324, 9.931, 8.347], [8.522, 5.412, 10.781], [3.969, 6.852, 8.851], [2.619, 8.9, 7.463], [6.53, 4.688, 8.169], [0.412, 9.756, 11.311], [5.844, 2.846, 11.634], [3.077, 2.262, 8.296], [6.088, 8.315, 7.115], [6.265, 6.781, 6.624], [9.316, 6.653, 10.041], [1.605, 1.612, 11.966], [3.602, 1.123, 5.638], [4.273, 2.42, 11.9], [8.343, 5.433, 6.325], [1.749, 6.509, 7.825], [7.638, 9.681, 12.3], [8.573, 8.185, 15.417], [5.746, 3.326, 8.546], [9.184, 0.898, 9.037], [5.187, 7.372, 9.787], [5.972, 8.356, 8.747], [3.092, 10.142, 5.135], [4.138, 3.494, 8.396], [10.15, 5.728, 20.443], [0.172, 7.881, 23.842], [0.221, 9.632, 25.796], [9.347, 8.44, 21.32], [1.587, 9.63, 24.321], [7.751, 9.191, 19.457], [5.019, 0.817, 17.121], [6.836, 2.623, 24.34], [4.469, 8.241, 21.913], [5.424, 0.878, 23.851], [5.463, 0.874, 21.674], [5.519, 7.717, 20.36], [9.427, 4.374, 25.432], [1.545, 0.229, 19.678], [8.279, 9.628, 25.862], [9.695, 9.777, 19.693], [2.626, 9.859, 17.085], [7.947, 4.373, 24.053], [6.574, 1.059, 19.986], [6.836, 6.124, 24.34], [3.022, 9.628, 25.856], [8.281, 6.128, 25.862], [1.586, 2.629, 24.319], [3.91, 2.025, 21.231], [7.447, 7.781, 21.157], [9.682, 3.8, 17.187], [2.481, 4.3, 20.717], [6.839, 9.625, 24.335], [4.414, 9.721, 14.875], [6.45, 9.437, 22.138], [5.466, 2.624, 25.812], [5.42, 4.373, 23.853], [1.585, 6.13, 24.321], [2.702, 7.88, 24.037], [1.332, 9.62, 22.238], [7.95, 7.875, 24.048], [9.426, 7.876, 25.431], [0.769, 7.762, 21.534], [6.628, 6.125, 22.294], [5.421, 7.869, 23.853], [8.28, 2.623, 25.865], [9.428, 0.877, 25.43], [5.466, 6.122, 25.812], [6.052, 10.103, 18.544], [0.17, 4.379, 23.84], [2.35, 0.747, 21.404], [3.893, 10.075, 22.196], [9.445, 3.029, 22.019], [0.223, 2.629, 25.797], [5.937, 6.655, 18.304], [6.777, 2.375, 22.214], [4.169, 4.377, 25.434], [5.465, 9.626, 25.803], [0.471, 4.325, 21.562], [5.011, 3.464, 14.941], [2.704, 0.878, 24.035], [0.678, 8.38, 19.589], [4.169, 7.876, 25.434], [10.486, 6.362, 17.592], [9.533, 0.72, 21.157], [2.604, 9.07, 19.031], [2.7, 4.382, 24.038], [0.222, 6.128, 25.798], [8.151, 2.216, 20.679], [0.175, 0.883, 23.84], [4.17, 0.876, 25.432], [7.526, 6.38, 19.774], [5.44, 4.134, 20.986], [7.952, 0.876, 24.045], [8.915, 5.431, 18.692], [3.023, 2.629, 25.848], [3.023, 6.131, 25.853], [5.104, 5.678, 16.672], [2.989, 1.492, 15.263], [4.009, 2.876, 18.737], [4.311, 5.514, 19.142], [2.822, 7.899, 20.824], [10.224, 1.595, 22.332], [1.283, 2.303, 22.165], [5.873, 4.772, 22.308], [0.576, 3.143, 19.561], [8.381, 3.684, 19.444], [7.369, 10.299, 16.842], [1.66, 6.551, 15.357], [4.278, 10.088, 19.627], [6.727, 3.306, 17.06], [9.935, 9.42, 17.562], [7.3, 4.895, 14.849], [4.006, 4.015, 19.961], [2.647, 7.289, 17.899], [6.085, 4.359, 15.887], [5.437, 8.425, 17.724], [1.619, 6.185, 16.994], [9.167, 1.237, 18.676], [3.762, 0.232, 16.04], [9.528, 0.224, 15.092], [7.588, 6.069, 17.381], [0.927, 1.739, 17.19], [9.717, 8.042, 12.791], [2.116, 4.596, 17.248], [10.304, 2.512, 18.146], [1.417, 6.025, 22.296], [8.854, 9.649, 16.189]]}, "structure_after_r2SCAN": {"cell_angstrom": [10.5, 10.5, 31.0], "elements": "O Si Si O O Si Si O O Si O O O O O O Si Si O O O O O Si O O O O O Si O O Si Si Si O O O O O Si O Si O O Si O Si O O O O O O Si Si Si O Si O Si O O O O O Si Si Si O O O O O O O Hf O O Hf Hf O Hf O Hf O O Hf O O O Hf O O Hf O Hf O O Hf O O O O Hf O O O Hf Hf O O O Hf O Hf O Hf O O O Hf O Hf O Hf O O O Hf O O Hf O O Hf O Hf O O O Hf O O O O O O O Be O Be O O O O O O O O Tc O Tc O Tc O Tc O O O O O Tc O Tc", "tags": "0111011010010010000011001111000001011000110100110100011000110100110110001221211212112121121222211112112222122112222121112112211212111221221121221111111111111111111111111111111", "positions_angstrom": [[3.617, 1.126, 7.268], [0.259, 0.864, 11.4], [7.936, 0.685, 11.75], [7.975, 0.756, 10.121], [2.63, 7.328, 5.442], [7.048, 5.649, 11.507], [3.098, 1.409, 11.337], [6.095, 4.151, 5.679], [7.274, 6.911, 12.552], [1.507, 3.139, 6.064], [9.418, 0.23, 5.896], [2.306, 8.527, 9.881], [2.141, 4.634, 5.826], [0.182, 6.115, 5.888], [6.086, 2.85, 10.032], [10.441, 2.784, 5.732], [6.279, 2.517, 5.869], [1.749, 6.162, 6.218], [7.219, 9.412, 6.747], [8.988, 1.961, 7.818], [3.448, 10.347, 11.612], [9.413, 1.166, 12.272], [2.459, 2.173, 5.168], [8.832, 9.543, 6.848], [6.355, 4.309, 12.137], [4.562, 8.112, 11.1], [8.433, 7.953, 10.477], [2.048, 8.135, 12.353], [9.32, 8.074, 6.452], [2.61, 7.685, 8.537], [4.846, 8.746, 6.209], [6.202, 2.205, 7.468], [6.778, 5.261, 6.669], [8.22, 8.172, 12.099], [9.443, 6.507, 6.824], [-0.012, 1.348, 9.873], [6.776, 1.679, 12.278], [1.699, 2.822, 7.659], [9.465, 6.393, 8.455], [7.808, 2.2, 5.417], [0.503, 8.204, 11.79], [6.033, 6.154, 10.352], [3.26, 8.761, 5.985], [0.273, 6.991, 10.696], [5.09, 1.649, 5.152], [9.194, 1.832, 6.194], [2.936, 1.606, 9.746], [3.111, 8.803, 11.28], [9.324, 9.931, 8.347], [8.509, 5.398, 10.777], [3.969, 6.852, 8.851], [2.619, 8.9, 7.463], [6.53, 4.688, 8.169], [0.399, 9.753, 11.297], [5.836, 2.836, 11.627], [3.077, 2.262, 8.296], [6.088, 8.315, 7.115], [6.265, 6.781, 6.624], [9.315, 6.634, 10.039], [1.594, 1.604, 11.965], [3.602, 1.123, 5.638], [4.267, 2.409, 11.896], [8.343, 5.433, 6.325], [1.749, 6.509, 7.825], [7.628, 9.67, 12.299], [8.505, 8.178, 15.461], [5.746, 3.326, 8.546], [9.179, 0.897, 9.033], [5.184, 7.376, 9.784], [5.972, 8.356, 8.747], [3.092, 10.142, 5.135], [4.138, 3.494, 8.396], [10.337, 5.532, 20.492], [0.294, 7.648, 23.857], [0.343, 9.399, 25.812], [9.508, 8.22, 21.338], [1.709, 9.397, 24.337], [7.913, 8.999, 19.489], [5.037, 0.432, 16.982], [6.958, 2.39, 24.355], [4.632, 7.982, 21.883], [5.547, 0.645, 23.867], [5.633, 0.643, 21.686], [5.683, 7.568, 20.295], [9.55, 4.142, 25.447], [1.638, -0.023, 19.708], [8.402, 9.395, 25.877], [9.865, 9.56, 19.721], [2.638, 9.494, 17.02], [8.069, 4.14, 24.069], [6.712, 0.811, 19.992], [6.958, 5.892, 24.355], [3.145, 9.395, 25.871], [8.404, 5.895, 25.877], [1.709, 2.396, 24.334], [4.054, 1.766, 21.201], [7.611, 7.605, 21.103], [9.91, 3.569, 17.214], [2.68, 4.067, 20.757], [6.961, 9.392, 24.351], [4.406, 9.23, 14.812], [6.588, 9.211, 22.157], [5.588, 2.391, 25.828], [5.542, 4.14, 23.869], [1.708, 5.897, 24.337], [2.824, 7.648, 24.053], [1.48, 9.374, 22.249], [8.072, 7.642, 24.064], [9.548, 7.644, 25.447], [0.921, 7.498, 21.521], [6.68, 5.936, 22.291], [5.544, 7.636, 23.868], [8.402, 2.39, 25.88], [9.55, 0.644, 25.446], [5.589, 5.889, 25.828], [6.178, 9.869, 18.492], [0.292, 4.146, 23.856], [2.474, 0.499, 21.412], [4.054, 9.83, 22.115], [9.586, 2.81, 22.024], [0.345, 2.397, 25.813], [6.177, 6.368, 18.241], [6.945, 2.118, 22.238], [4.291, 4.145, 25.449], [5.587, 9.393, 25.818], [0.625, 4.098, 21.586], [5.149, 3.103, 14.919], [2.826, 0.645, 24.051], [0.798, 8.115, 19.574], [4.291, 7.644, 25.449], [10.771, 6.076, 17.599], [9.659, 0.499, 21.195], [2.689, 8.815, 18.992], [2.822, 4.149, 24.053], [0.344, 5.895, 25.814], [8.3, 1.994, 20.672], [0.297, 0.65, 23.855], [4.292, 0.644, 25.448], [7.721, 6.171, 19.757], [5.635, 3.831, 21.028], [8.075, 0.643, 24.06], [9.137, 5.202, 18.698], [3.146, 2.396, 25.864], [3.145, 5.898, 25.868], [5.322, 5.273, 16.726], [3.025, 1.046, 15.098], [4.205, 2.649, 18.74], [4.55, 5.253, 19.212], [2.962, 7.668, 20.819], [10.35, 1.383, 22.344], [1.42, 2.067, 22.179], [5.987, 4.559, 22.329], [0.788, 2.95, 19.584], [8.569, 3.477, 19.458], [7.573, 10.379, 16.944], [1.964, 6.331, 15.378], [4.368, 9.811, 19.437], [6.946, 2.888, 16.973], [10.047, 9.232, 17.582], [7.437, 4.55, 14.813], [4.197, 3.748, 19.997], [2.926, 6.973, 17.955], [6.258, 3.965, 15.853], [5.884, 8.153, 17.603], [1.9, 5.907, 16.991], [9.381, 1.055, 18.734], [3.784, -0.187, 15.924], [9.712, 0.113, 15.148], [7.828, 5.728, 17.363], [1.153, 1.493, 17.232], [9.713, 8.046, 12.792], [2.376, 4.308, 17.195], [10.54, 2.289, 18.169], [1.589, 5.78, 22.321], [8.962, 9.586, 16.236]]}, "run_times": ["melt and quench of 2 cells with the learned potential PET-MAD, 64 runs (175 atoms): 2,237 to 7,540 s each on 4 vCPUs (AMD EPYC, Intel Xeon).", "r²SCAN relaxation, 126 runs (175 atoms): 213 to 1,659 s each on 16 vCPUs (AMD EPYC, Intel Xeon).", "HSE06 single point, 3 runs (175 atoms): 982 to 1,616 s each on 16 vCPUs (AMD EPYC, Intel Xeon)."]}